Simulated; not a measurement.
{"property": "adsorption energy", "adsorbate": "Hf(NMe2)4", "adsorbate_name": "tetrakis(dimethylamido)hafnium", "adsorbate_formula": "C8H24HfN4", "surface": "bare Mo(110)", "series": ["Adsorption of compounds of Hf on bare Mo(110), changing the ligands", "Adsorption of the compounds M(NMe2)4 on bare Mo(110), changing the central atom M", "Adsorption of Hf(NMe2)4 on the close-packed faces of bare metals, changing the metal", "Adsorption of Hf(NMe2)4 on the metals, nitrides and oxides that meet in selective deposition, changing the surface"], "definition": "The energy of the slab with one adsorbate, less those of the relaxed clean slab and the free adsorbate, so that a negative one means binding. It has no zero-point, thermal or spin–orbit term.", "method": "Plane-wave PAW DFT, with a dipole correction and Gaussian smearing of 0.2 eV, extrapolated to none. r²SCAN+rVV10 relaxed the slabs at a cutoff of 570 eV with a Γ-centred 3×3 mesh. rev-vdW-DF2 and vdW-DF2 each relaxed the lowest structure and its references again, with no search of its own (so a looser form may be lower in it) and with the slab scaled to its own lattice, at 510 eV (570 for vdW-DF2). The free adsorbate is in a box, at Γ with 0.01 eV of smearing, relaxed from a conformer that the learned potential OrbMol chose. The DFT code's cutoffs are the middle of a smooth edge, and its single points have its search for lower electronic states. The slab's runs have no spin.", "slab": "The slab was cut from the bulk crystal, with 4 atomic layers. The lowest 2 are held at the bulk's places. Its cell has 64 Mo, and one adsorbate on one side, which is 0.89 per nm².", "search": "The learned potential PET-MAD with D3 and another learned potential proposed poses from 240 starts and 48 further moves. DFT took a few steps in 9 trials, and went on to relax 2. The search was for the whole molecule, and didn't look for its reactions, whose products may lie much lower. Starts were put in contact, so a barrier may lie between the gas and a structure here.", "known_errors": "Against 16 measured energies of NH₃ and small organic molecules on Cu, Ag, Au and Pt, r²SCAN+rVV10 failed our check. It missed them by 0.22 eV on average (31% of their mean), always binding too strongly, and changes between like cases by 0.22 eV (42%). The other methods' errors in the energies were 11% in rev-vdW-DF2, 34% in vdW-DF2 and 55% in RPBE (4 cases). None of those adsorbates had Hf. Against the RPA on its own structures, on Cu, Ru, Mo and TiN, r²SCAN+rVV10 bound molecules more strongly by 0.42 eV on average (44%, in 38 cases), and atoms and radicals by 0.45 eV (12%, in 17). rev-vdW-DF2 did so by 21% and 13%. In 70 random cases, two searches that were at least as thorough as this one differed by over 0.05 eV in five (by up to 1.2 eV, or about 50%), and in a sixth only one of them found a minimum with the molecule whole. So a lower structure is missed in a few per cent or more. In 25 cases, 1.3 to 2 times the area moved the energy by 0.02 eV on average (1%), and 0.19 at most. On ten metallic faces two more held layers moved CO's and O's energies by 0.06 eV on average (2%), and by 0.13 at most.", "adsorption_energy_eV": {"r²SCAN+rVV10": -3.71, "rev-vdW-DF2": -3.26, "vdW-DF2": -1.78}, "agreement": "The 3 functionals agree on the sign. They span 1.93 eV, or 52% of r²SCAN+rVV10's value.", "log10_of_the_desorption_rate_per_s": {"about": "Only an estimate, which takes the binding energy for the barrier. Its prefactor of 1e16 per second is assumed, and could be off by two or three powers of ten. Each 0.1 eV of error in the energy is about another, and r²SCAN+rVV10 mostly binds too strongly, so the true rate is probably higher, and may lie outside the range. A reaction may come first.", "150 °C": {"r²SCAN+rVV10": -28, "range_over_the_functionals": [-28, -5]}, "300 °C": {"r²SCAN+rVV10": -17, "range_over_the_functionals": [-17, 0]}}, "in_r²SCAN+rVV10": {"geometry": {"about": "A bond here is a distance within 0.4 Å of the sum of two covalent radii, or 0.3 Å with H.", "binding": "Its Hf is bonded to 1 Mo of the surface; 3 of its N are each bonded to 1 Mo of the surface.", "bonds_to_the_surface": {"adsorbate Hf (which had bonds to 4 N) to surface Mo": {"ang": [2.95], "bond_index_ICOBI": [0.34]}, "adsorbate N (which had bonds to 2 C and 1 Hf) to surface Mo": {"ang": [2.3, 2.32, 2.33], "bond_index_ICOBI": [0.35, 0.35, 0.35]}}, "height_of_its_lowest_N_over_the_outermost_Mo_ang": 2.33, "its_most_changed_bonds_free_and_adsorbed_ang": {"Hf–N": [[2.034, 2.177], [2.034, 2.15], [2.035, 2.151], [2.034, 2.07]], "C–N": [[1.445, 1.471], [1.449, 1.471], [1.445, 1.464], [1.449, 1.464]], "C–H": [[1.101, 1.124], [1.101, 1.124], [1.101, 1.112], [1.101, 1.112]]}, "largest_move_in_the_slab_but_for_H_ang": {"Mo": 0.18}, "shortest_distance_to_its_periodic_images_ang": 3.05}, "parts_of_the_energy_eV": {"straining_the_slab": 0.39, "straining_the_adsorbate": 1.46, "between_its_periodic_images_without_the_slab": -0.04, "joining_the_two_in_those_shapes": -5.52}, "rVV10's_term_within_the_whole_eV": -1.36, "bader_charges_e": {"net_on_the_adsorbate's_atoms": -0.42, "at_its_closest_bonds_before_and_after": {"adsorbate Hf (which had bonds to 4 N)": [2.4, 2.19], "adsorbate N (which had bonds to 2 C and 1 Hf)": [-1.27, -1.23], "surface Mo": [-0.07, 0.07]}}, "dipole_of_the_free_adsorbate_debye": 0.01, "work_function_clean_and_covered_eV": [4.74, 3.06], "d_band_centre_of_the_clean_site_from_the_fermi_level_eV": {"Mo": -0.22}, "other_relaxed_structures": [{"binding": "3 of its N are each bonded to 1 Mo of the surface.", "closest_bonds": ["adsorbate N (which had bonds to 2 C and 1 Hf) to surface Mo, 2.30 Å", "adsorbate N (which had bonds to 2 C and 1 Hf) to surface Mo, 2.30 Å"], "energy_from_the_same_zero_eV": -3.66}], "structure": {"about": "In Å, from the slab's nearest atom, with z along the outward normal.", "cell_ang": [[10.891, 0.0, 0.0], [-3.63, 10.268, 0.0], [0.0, 0.0, 31.0]], "adsorbate": ["Hf 2.17 -3.48 2.68", "C 5.28 -3.22 2.93", "N 4.08 -2.52 2.46", "C 4.13 -1.18 3.06", "H 6.19 -2.78 2.48", "H 5.40 -3.13 4.02", "H 5.27 -4.28 2.65", "H 4.11 -1.24 4.16", "H 3.31 -0.56 2.72", "H 5.06 -0.67 2.76", "C -0.90 -2.75 2.74", "N 0.41 -2.24 2.35", "C 0.44 -0.83 2.74", "H -1.72 -2.18 2.22", "H -1.02 -3.81 2.52", "H -1.11 -2.59 3.81", "H 1.40 -0.37 2.52", "H 0.22 -0.69 3.81", "H -0.37 -0.26 2.22", "C 2.97 -6.51 2.92", "N 1.91 -5.60 2.47", "C 0.66 -6.11 3.06", "H 2.92 -6.66 4.01", "H 3.96 -6.14 2.64", "H 2.85 -7.51 2.46", "H -0.21 -5.54 2.73", "H 0.49 -7.16 2.76", "H 0.71 -6.07 4.16", "C 3.00 -4.08 5.38", "N 1.94 -3.32 4.73", "C 1.09 -2.72 5.73", "H 3.67 -4.55 4.64", "H 3.63 -3.45 6.02", "H 2.60 -4.90 6.00", "H 0.29 -2.14 5.27", "H 0.62 -3.48 6.38", "H 1.66 -2.05 6.39"], "nearest_atoms_of_the_slab": ["Mo 0.00 0.00 0.00", "Mo -1.84 -2.60 0.00", "Mo 0.94 -2.61 0.15", "Mo 3.66 -2.56 0.18", "Mo 1.80 -5.19 0.18", "Mo 2.75 -7.75 -0.01", "Mo 6.39 -2.60 -0.01", "Mo 2.75 0.00 -0.03", "Mo -0.92 -5.19 -0.03", "Mo 5.48 -0.02 -0.01", "Mo 0.01 -7.75 -0.01", "Mo 4.54 -5.15 -0.03", "Mo -2.73 -0.02 0.00", "Mo 5.48 -7.72 -0.01", "Mo 7.27 -5.19 -0.01"]}}, "as_the_other_functionals_relaxed_it": {"rev-vdW-DF2": {"lattice_longer_by_percent": 0.1, "bond_from_its_Hf_to_Mo_ang": 2.96}, "vdW-DF2": {"lattice_longer_by_percent": 2.7, "bond_from_its_Hf_to_Mo_ang": 3.07}}, "orbital_levels_from_the_vacuum_eV": {"about": "An empty level within 1.2 eV of the vacuum is left out.", "r²SCAN+rVV10": {"free_adsorbate": {"highest_filled": -4.74}}}, "runs_below": "They are those on the slab with its adsorbate, and any that ran out of memory. The references' had like inputs, and are left out with their warnings. The first steps were stopped after six on purpose, which the DFT code can call a failure.", "run_times": ["run in the DFT code that needed more memory, 6 runs: 73 to 483 s each on 8 vCPUs (AMD EPYC).", "relaxations with a learned potential, and not DFT (101 atoms): 51 s on one shared H100.", "search for poses with the learned potential PET-MAD-S 1.6.0 and D3 (101 atoms): 1,058 s on 16 vCPUs (Intel Xeon).", "r²SCAN+rVV10 first steps from several poses in the DFT code, 3 runs (101 atoms): 283 to 918 s each on 16 vCPUs (AMD EPYC).", "r²SCAN+rVV10 relaxation (101 atoms): 464 s on 16 vCPUs (AMD EPYC).", "r²SCAN+rVV10 single point, 2 runs (101 atoms): 285 to 353 s each on 16 vCPUs (AMD EPYC).", "rev-vdW-DF2 relaxation (101 atoms): 417 s on 8 vCPUs (AMD EPYC).", "rev-vdW-DF2 single point (101 atoms): 59 s on 16 vCPUs (AMD EPYC).", "vdW-DF2 relaxation (101 atoms): 667 s on 16 vCPUs (AMD EPYC).", "vdW-DF2 single point (101 atoms): 72 s on 16 vCPUs (AMD EPYC)."]}